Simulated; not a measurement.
{"formula": "Mg2PdIn5", "space_group": "Cmcm", "property": "orbital make-up of the electronic states", "method": {"name": "r²SCAN, with Löwdin's projections of the states", "program": "our DFT code", "known_error": "In our tests on 61 crystals, our DFT code and VASP agreed within 0.05 eV on a centre and 1 point on a share nine times in ten, but another choice of orbitals often changes a share by 10 to 60% of itself, and typically moves a centre by 0.1 eV, or by 0.3 for an early metal's d and 0.7 for a metal's p."}, "notes": ["Our DFT code projects the states on free atoms' orbitals, made orthogonal by Löwdin's method, and our own script averages over energy, so counts and shares are approximate.", "A shell's centre is the mean energy of the middle 80% of its filled states, over all its element's atoms, and its marks are the means around their 10% and 90% points. Its count includes its share of the bonds, so a formally empty shell has one too.", "Energies are from the Fermi level, and states are counted down to −12 eV, or −17 for In 5s and In 5p. A shell may have gaps between its marks, so its centre is a mean and needn't be a level. Weight in a distant band can pull a mark far out, and the centre too.", "Densities of states are of both spins, and are converged to about 5%, except beside narrow peaks and in dips. Those at the Fermi level are averaged over about 0.1 eV, so beside a steep edge they take in its tail.", "The rest of the states lies in shells that aren't named, such as most elements' outer s, or in no orbital, as between the atoms. Most metals' empty p shells aren't projected on, so their neighbours' counts and shares take in part of that weight.", "These states are calculated without spin–orbit coupling, which would split In 5p."], "structure": {"cell": {"a": 4.245, "b": 9.659, "c": 17.461}, "sites": [["Mg", "8f", 0, 0.2499, 0.1616], ["Pd", "4c", 0, 0.6642, 0.25], ["In", "4c", 0, 0.9571, 0.25], ["In", "8f", 0, 0.1503, 0.5343], ["In", "8f", 0, 0.457, 0.6048]], "relaxed_in": "r²SCAN", "starting_structure": "a calculated one from the Alexandria database"}, "values": {"filled_shells": {"Pd 4d": {"electrons_per_atom": 9.5, "centre_eV": -3.55, "lower_mark_eV": -4.5, "upper_mark_eV": -2.4}, "In 5s": {"electrons_per_atom": 1.3, "centre_eV": -5.2, "lower_mark_eV": -8.6, "upper_mark_eV": -1.3}, "In 5p": {"electrons_per_atom": 2.2, "centre_eV": -3.32, "lower_mark_eV": -7.4, "upper_mark_eV": -0.6}}, "states_at_the_fermi_level_per_eV_per_atom": 0.33, "mean_states_per_eV_per_atom_in_ranges_from_the_fermi_level": {"−1.5 to 0 eV": 0.38, "−0.3 to 0 eV": 0.35, "0 to 0.3 eV": 0.34, "0 to 1.5 eV": 0.38}, "shares_at_the_fermi_level_percent": {"In 5p": 61, "In 5s": 20, "Pd 4d": 5, "the rest": 14}, "states_at_the_fermi_level_per_eV_per_atom_of_its_element": {"Pd 4d": 0.13, "In 5s": 0.11, "In 5p": 0.32}}, "ground_state": {"method": "r²SCAN", "program": "our DFT code", "energy_above_hull_meV_per_atom": 32, "magnetic_order": "none"}, "notes_on_the_results": {"notes": ["Within 1.5 eV of the Fermi level the density of states, per eV and atom and averaged over about 0.1 eV, is highest (0.45) at +1.10 eV. Within 1.5 eV of the Fermi level it is lowest (0.33) at −0.30 eV."]}, "run_times": {"this_property": ["Our DFT code, r²SCAN single point with density of states (16 atoms, 243 k-points, 1,156-point k-mesh for the density of states): 74 s on 16 vCPUs (Intel Xeon)."]}}